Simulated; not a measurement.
{"formula": "RbKF3", "space_group": "Imma", "property": "relaxed structure and formation energy", "method": {"name": "r²SCAN", "program": "dft", "known_error": "On oxides and halides in our tests, it missed measured formation enthalpies by 0.07 eV per atom and volumes by 1% on average. Its competing phases and elements may have used any of our builds. Put on one zero, their energies agreed within 0.13 meV per atom in nine of ten, but about one magnetic run in fifty ended in another state."}, "notes": ["A learned potential took the relaxation's first steps, and DFT finished it. No distortion of lower symmetry was looked for, except any that an order of spins or orbitals brings, so the crystal may be unstable against one.", "The hull is built from a list of measured and predicted phases of these elements, in the same method. Most of those were relaxed by a learned potential and then loosely by DFT, which in a few left the potential's cell as it was.", "A label such as F1 counts that element's sites, in the structure's order.", "The formation energy is relative to bcc Rb, bcc K and F₂ molecules.", "Our list of phases has no other structure of this formula, so none was compared.", "Where the moments lie on non-metals, the gap in r²SCAN can be far narrower than a hybrid functional's.", "r²SCAN can choose the wrong magnetic order, or give one to a crystal that really has none."], "caution": "Some of these results are doubtful; see the notes after them.", "structure": {"cell": {"a": 5.374, "b": 10.407, "c": 7.65}, "sites": [["Rb", "4a", 0, 0, 0], ["K", "4e", 0, 0.25, 0.4263], ["F", "4e", 0, 0.25, 0.0925], ["F", "8h", 0, 0.0246, 0.6234]], "relaxed_in": "r²SCAN", "before_relaxation": {"source": "a calculated one from the Alexandria database", "space_group": "Imma", "cell": {"a": 5.486, "b": 10.51, "c": 7.835}, "sites": [["Rb", "4a", 0, 0, 0], ["K", "4e", 0, 0.25, 0.4237], ["F", "4e", 0, 0.25, 0.0917], ["F", "8h", 0, 0.0291, 0.6216]]}}, "values": {"formation_energy_eV_per_atom": -2.36, "energy_above_hull_meV_per_atom": 35, "cohesive_energy_eV_per_atom": 3.21, "band_gap_eV": 0.96, "gap_is_direct": false, "least_direct_gap_eV": 0.97, "density_g_per_cm3": 2.82, "volume_Å3_per_atom": 21.39, "magnetic_order": "ferromagnetic", "kind_of_order_is_decided_in_this_method": false, "net_moment_μB_per_formula_unit": 1.0, "dimensions_of_bonding": 3, "is_polar": false, "nearest_neighbours_Å": {"F–F": 1.96, "K–F": 2.55, "Rb–F": 2.7}, "neighbours": {"Rb": "8 F (2 at 2.70, 4 at 2.86 and 2 at 2.89 Å) [distorted RbF₈ hexagonal bipyramid]", "K": "7 F at 2.55 to 2.88 Å", "F1": "3 K (1 at 2.55 and 2 at 2.69 Å) and 2 Rb at 2.70 Å", "F2": "1 F at 1.96 Å, 2 K at 2.79 and 2.88 Å and 3 Rb (2 at 2.86 and 1 at 2.89 Å)"}, "shortest_distances_of_other_pairs_Å": {"Rb–K": 3.78, "K–K": 3.81}, "lowest_mixture_of_other_formulas": [{"formula": "RbF2", "space_group": "I4/mmm", "share_of_atoms": 0.6, "formation_energy_eV_per_atom": -2.038, "structure_is_from": "Alexandria"}, {"formula": "KF", "space_group": "Fm-3m", "share_of_atoms": 0.4, "formation_energy_eV_per_atom": -2.929, "structure_is_from": "the Materials Project"}], "energy_above_that_mixture_meV_per_atom": 35}, "notes_on_the_results": {"notes": ["Another state ties with parallel spins, which are shown by convention.", "The lowest orders that were compared lie within 1 meV per magnetic atom of each other, so in this method the crystal would order only below about 10 K, if at all, unless other pairs of spins couple more strongly.", "The relaxed crystal is itself among the listed phases, one from Alexandria.", "The magnetic order is undecided, since the lowest states are too close to rank with confidence.", "The gap depends on the order: in r²SCAN and on the same k-points, another state, with opposed spins and no net moment, has a gap that is 0.06 eV wider.", "The band gap is indirect, from the zone-boundary point k = (0, 1, 0) to a point near k = (0, 0, 0.61). Both edges of the gap belong to the minority spin. The least direct gap within one spin lies at a point near k = (0, 0, 0.63). Here k is in the reciprocal axes of the conventional cell."]}, "run_times": {"relaxation_and_ground_state": ["The learned potential PET-MAD, first guess at the structure, which DFT may not use (10 atoms): 12 s on 4 vCPUs (Intel Xeon).", "r²SCAN single point, 12 runs: from 12 s (10 atoms, 72 k-points, light settings) to 39 s (20 atoms, 36 k-points, spin-polarised, light settings) on 4 vCPUs (Intel Xeon), summing to 4.2 min.", "r²SCAN single point, 8 runs (20 atoms, spin-polarised): from 7 s (48 k-points, light settings) to 19 s (96 k-points) on 16 vCPUs, summing to 1.7 min.", "r²SCAN relaxation (10 atoms, 96 k-points, spin-polarised, 5 steps): 10 s on 16 vCPUs (Intel Xeon).", "r²SCAN single point, 3 runs (10 atoms, 72 k-points, spin-polarised, light settings): 45 s to 3.5 min each on 4 vCPUs (Intel Xeon), summing to 5.7 min.", "r²SCAN single point with band energies, 2 runs (10 atoms, 192 k-points, spin-polarised): 14 s (bands at 26 k-points) and 18 s (bands at 103 k-points) on 16 vCPUs (Intel Xeon).", "Together these used 79 vCPU-minutes."]}}